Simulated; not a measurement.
{"formula": "CsErZnSe3", "space_group": "Cmcm", "property": "point defect", "of": {"defect": "Er vacancy"}, "method": {"name": "r²SCAN+rVV10 supercell at one k-point, searched from several starting structures in PBEsol, corrected for its size, and set against HSE06's band edges", "program": "VASP 6.6.1, with our DFT code for the band edges and the permittivity, and pydefect 0.10.1 for the correction", "known_error": "This sort of defect wasn't checked systematically, but donors' levels deeper than 0.1 eV were 0.4 eV from measured ones on average, and anion vacancies' 0.6 eV, and localised holes were up to 0.8 eV too deep; formation energies were 0.5 eV off for Schottky and Frenkel pairs, nearly all in halides, and a like calculation of neutral oxygen vacancies was 0.8 eV off."}, "notes": ["Charges from +3 to −3 were calculated, in a supercell of 48 atoms whose images lie 10.0 Å apart. There, at one mean-value k-point, away from Γ, VASP relaxed 31 defect structures with PBEsol, and then, with r²SCAN+rVV10, the best at each charge that the defect held. A relaxation stops, often at its first step in the second functional, once it is predicted to gain under 4 meV more in the first or 8 meV in the second, and that gain is counted. One that runs out of steps may have up to 50 meV left. The size correction (after Kumagai and Oba) uses a static permittivity of 6.7 to 12.3 by axis.", "At a charge of −1 or above, the vacancy's holes can bond the anions around it in many ways. So further starting structures brought those anions together, or moved one towards the empty site. The most promising new structures, if any, were also relaxed in r²SCAN+rVV10, and count where it finds them clearly lower. A still lower one isn't ruled out.", "The remaining notes are on the crystal's structure and ground state.", "Er is calculated as trivalent, with its 4f electrons held in the core, so their moment and levels are left out. Its PAW file is pslibrary's, regenerated with an added f projector that was set by agreement with VASP.", "The gap in r²SCAN+rVV10 is usually too narrow, but the 4f levels that are left out, above all Pr's and Tb's, can really lie inside a wide gap, and make the real one narrower still."], "caution": "Some of these results are doubtful; see the notes after them.", "values": {"host_band_gap_eV": 3.05, "stable_charges": [1, -1, -2, -3], "further_charges_may_be_stable": true, "transition_levels": [{"charges": "+1/-1", "above_valence_band_eV": 0.72, "below_conduction_band_eV": 2.33}, {"charges": "-1/-2", "above_valence_band_eV": null, "below_conduction_band_eV": null}, {"charges": "-2/-3", "above_valence_band_eV": 1.62, "below_conduction_band_eV": 1.43, "kind": "hole localised at the defect"}], "formation_energy_with_fermi_level_at_valence_band_top_eV": {"+3": 2.18, "+2": 1.82, "+1": 1.67, "0": 2.41, "-1": 3.11, "-2": 4.12, "-3": 5.73}, "formation_energy_with_fermi_level_in_mid_gap_eV": 1.07, "growth_for_these_energies": {"favours_the_defect": "most", "chemical_potentials_from_elements_at_0_K_eV": {"Er": -5.73}, "in_equilibrium_with": ["solid ZnSe from the Materials Project", "solid Cs₂Se₅ from the Materials Project", "solid Cs₂Zn₃Se₄ (structure by analogy)"]}, "opposite_growth": {"chemical_potentials_from_elements_at_0_K_eV": {"Er": -2.81}, "in_equilibrium_with": ["elemental Zn", "solid CsErSe₂ (structure by analogy)", "solid CsEr₃Se₅ from the Materials Project"], "adds_to_formation_energy_eV": 2.92}, "unpaired_electrons_outside_4f_shells": {"+1": 0, "-1": 0, "-2": 1, "-3": 0}, "capture_of_a_carrier": {"charge_before": -2, "captures": "electron", "zero_phonon_line_eV": 1.43, "relaxation_energy_eV": 0.47, "mean_phonon_energy_meV": 17, "huang_rhys_factor": 27.1, "classical_barrier_to_nonradiative_capture_eV": 0.48, "emission_peak_if_radiative_eV": 0.96, "emission_width_at_300_K_eV": 0.38}}, "structure": {"cell": {"a": 4.092, "b": 15.799, "c": 10.8}, "sites": [["Cs", "4c", 0, 0.2587, 0.25], ["Er", "4a", 0, 0, 0], ["Zn", "4c", 0, 0.5407, 0.25], ["Se", "4c", 0, 0.946, 0.25], ["Se", "8f", 0, 0.3817, 0.5564]], "relaxed_in": "r²SCAN+rVV10", "starting_structure": "a measured one from the Crystallography Open Database"}, "ground_state": {"method": "r²SCAN+rVV10", "program": "our DFT code", "energy_above_hull_meV_per_atom": 0, "magnetic_order_without_4f_moments": "none"}, "notes_on_the_results": {"notes": ["Aligned by the mean electrostatic potential, HSE06's valence-band top lies 0.29 eV below r²SCAN+rVV10's, and its conduction-band bottom 0.19 eV above r²SCAN+rVV10's, whose gap is 2.57 eV with the supercell's settings. The 4f electrons of Er are held in the core, so any band edge, level or trapping that they would bring is left out. Unless it is said below, a deep level stays put while those edges move, so its depth changes by that edge's shift.", "The level (+1/−1) takes more than one electron at once, but there the charge 0 lies 0.02 eV higher, so near that a negative U isn't shown. The level (−1/−2) isn't settled, since if the localised hole comes out too deep, it comes out too near the valence band. The crossing (−1/−3) doesn't depend on that, and lies 1.31 eV above the valence-band top. At the level (−2/−3) the hole is localised on a single Se (one with 3 Cs, 1 Er and 1 Zn neighbours). Its energy is taken from the orbital that it empties, in the distorted cell with that orbital filled, since r²SCAN would spread it out, and moves with the valence-band top from r²SCAN to HSE06.", "At a charge of −3, its 6 nearest Se (at first 2.84 Å away) move by up to 0.2 Å outwards, and its 4 nearest Zn (at first 3.45 Å away) move about 0.15 Å inwards. At a charge of −1, its 6 nearest Se (at first 2.84 Å away) move by up to 0.2 Å outwards and 0.7 Å inwards, and its 4 nearest Zn (at first 3.45 Å away) move about 0.1 Å inwards, and two Se have formed a bond of 2.39 Å. At a charge of +1, one Se atom nearby moves 2.4 Å, into the empty site, and then has 4 Se at 2.61 to 2.79 Å. At a charge of −2 the defect has the localised hole. 66% of its orbital is on one Se, with 6% on another Se nearby. The first Se's bond to Zn, of 2.38 Å, lengthens by 0.05 Å, its bond to Er, of 2.73 Å, lengthens by 0.16 Å, and its 3 bonds to Cs, of 3.56 to 3.72 Å, lengthen by between 0.12 and 0.18 Å.", "At a charge of +3 it or the atoms near it can rearrange, but the best such structure that was found misses being stable by 0.51 eV where it comes nearest: one Se atom nearby moves 3.0 Å, into the empty site, and then has 5 Se at 2.42 to 2.74 Å.", "At a charge of −2 the defect can capture an electron from the conduction-band bottom, which frees 1.43 eV. The atoms then move, by 4.5 amu^½ Å in mass-weighted distance, and give 0.47 eV to phonons, so the emission peaks at 0.96 eV. Of that relaxation, 0.19 eV is the correction for the cell's size, mostly for the ions' polarisation beyond it. The motion and its forces are only those within the cell. By the forces that set off that motion, the phonons' mean energy is 17 meV, and so the Huang–Rhys factor is 27. That makes the band 0.21 eV wide at half its height in the cold, and 0.38 eV at 300 K. The two states' parabolas cross 0.48 eV up, which is the classical barrier to capture without light. Any error in HSE06's gap passes into these energies. Stiff modes rule the phonons' mean energy, so the Huang–Rhys factor is a lower bound. In our tests in GaN, this method's emission peaks were 0.15 to 0.9 eV too low.", "With the Fermi level at the conduction-band bottom, Zn on Er's site and a distant vacancy of Zn together cost 0.5 eV less, so there this vacancy may turn into such a pair.", "These numbers aren't settled, and are only for information. Counted from the valence-band top, the runs put the level (−1/−2) at 1.01 eV.", "With the Fermi level less than 1.14 eV below the conduction-band bottom its energy is below zero, so it would form until it had pushed the Fermi level back.", "The size correction reaches 2.0 eV, so the energy at a charge of −3 is less sure. At a charge of +1 it has in effect become Se on Er's site beside a vacancy of Se. No barrier to that change was calculated, so a plain vacancy may persist, with other levels. Only the nearest neighbours are listed, so longer bonds may be left out. HSE06 often makes so wide a gap too narrow, by a few tenths of an eV or, in the widest, by over 2 eV, so levels may lie further from one edge or both than is given, and one just inside the true gap may be missed. The edges' error also passes into the formation energies of charged states, and of those with a shallow or localised carrier."]}, "run_times": {"this_property": ["Our DFT code, r²SCAN single point, 2 runs (12 atoms): 16 s (48 k-points) and 25 s (120 k-points) on 4 vCPUs (Intel Xeon).", "Our DFT code, r²SCAN single point with band energies (12 atoms, 48 k-points, bands at 49 k-points): 9 s on 16 vCPUs (AMD EPYC).", "Our DFT code, r²SCAN single point with band energies (12 atoms, 48 k-points, bands at 8 k-points): 17 s on 4 vCPUs (Intel Xeon).", "Our DFT code, HSE06 single point with band energies (12 atoms, 48 k-points, bands at 1 k-point): 5.4 min on 16 vCPUs (Intel Xeon).", "Our DFT code, r²SCAN single point with band energies (12 atoms, 81 k-points, bands at 4 k-points): 59 s on 4 vCPUs (Intel Xeon).", "Our DFT code, r²SCAN DFPT Γ-point phonons, permittivity and Born charges with their ground state (12 atoms, 81 k-points, 768-point k-mesh for the field's response in a reduced basis): 32 min on 16 vCPUs (Intel Xeon).", "pydefect, finite-size charge corrections, 47 runs: 2 to 4 s each on 4 vCPUs, summing to 99 s.", "Its runs, timed or not, include those on the perfect crystal, and any on an element, but not those behind its hull of competing phases."]}}